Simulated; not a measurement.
{"formula": "LiInThCl6", "space_group": "P-31c", "property": "electric field gradients and quadrupole couplings", "method": {"name": "r²SCAN+rVV10", "program": "dft", "known_error": "In our tests on 74 crystals, 83 quadrupole couplings of various elements lay typically 10% from the measured ones, and within 25% four times in five, though small ones can be far off."}, "notes": ["The gradients are for atoms at rest. Vzz is the tensor's principal value of largest size. A coupling is the size of eQVzz/h, for the isotope's tabulated quadrupole moment Q (Stone, IAEA, INDC(NDS)-0833, 2021).", "Spin–orbit coupling is left out, which can move the gradients at and beside In and Th. In our tests it moved some heavy elements' by next to nothing, and Bi's in Bi₂Se₃ by over half.", "We haven't compared a gradient at Th with measurement, so the known error doesn't cover it.", "The remaining notes are on the crystal's structure and ground state.", "The gap of a halide in r²SCAN+rVV10 is typically 25 to 35% too narrow, by our tests."], "caution": "Some of these results are doubtful; see the notes after them.", "structure": {"cell": {"a": 6.823, "c": 13.397}, "sites": [["Li", "2c", "1/3", "2/3", 0.25], ["In", "2b", 0, 0, 0], ["Th", "2d", "2/3", "1/3", 0.25], ["Cl", "12i", 0.0123, 0.3767, 0.1369]], "relaxed_in": "r²SCAN+rVV10", "starting_structure": "a calculated one from the Alexandria database"}, "values": {"sites": {"Li": {"Vzz_1e21_V_per_m2": -0.018, "asymmetry": 0.0, "isotope": "7Li", "quadrupole_coupling_size_MHz": 0.017, "highest_NQR_line_MHz": 0.009}, "In": {"Vzz_1e21_V_per_m2": -0.5, "asymmetry": 0.0, "isotope": "115In", "quadrupole_coupling_size_MHz": 9.3, "highest_NQR_line_MHz": 1.55}, "Th": {"Vzz_1e21_V_per_m2": 3.89, "asymmetry": 0.0, "isotope": "229Th", "quadrupole_coupling_size_MHz": 293, "highest_NQR_line_MHz": 87.8}, "Cl": {"Vzz_1e21_V_per_m2": -2.77, "asymmetry": 0.93, "Vzz_axis": "at 79° to its shortest bond (to Li)", "isotope": "35Cl", "quadrupole_coupling_size_MHz": 5.47, "highest_NQR_line_MHz": 3.11}}}, "ground_state": {"method": "r²SCAN+rVV10", "program": "dft", "energy_above_hull_meV_per_atom": 63, "magnetic_order": "none"}, "notes_on_the_results": {"notes": ["By Löwdin's projections, Cl's p orbital along the axis of Vzz holds 1.86 electrons, and the two across it 1.79 each on average. These counts move charge from anions to cations, so they compare only between sites with like neighbours, and to about 0.03 electron. In our tests an imbalance of under 0.2 electron followed the gradient poorly.", "Where the asymmetry is near 1, Vzz's sign and axis say little."]}, "run_times": {"this_property": ["r²SCAN+rVV10 single point with electric field gradients (18 atoms, 75 k-points): 31 s on 4 vCPUs (Intel Xeon).", "r²SCAN+rVV10 single point (18 atoms, 75 k-points): 25 s on 4 vCPUs (AMD EPYC).", "Together these used 3.7 vCPU-minutes."]}}